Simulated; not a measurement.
{"formula": "Ti4TaZn3", "space_group": "P4/mmm", "property": "electric field gradients and quadrupole couplings", "method": {"name": "r²SCAN", "program": "dft", "known_error": "In our tests on 74 crystals, none a known magnet or with a U, 83 quadrupole couplings lay typically 10% from the measured ones, but small ones can be far off, and in four salts with nearly degenerate d orbitals Fe's Mössbauer splittings were mostly 1.6 to 3 times too large."}, "notes": ["The gradients are for atoms at rest. Vzz is the tensor's principal value of largest size. A coupling is the size of eQVzz/h, for the isotope's tabulated quadrupole moment Q (Stone, IAEA, INDC(NDS)-0833, 2021). A site's number counts its element's sites in the structure's order.", "Spin–orbit coupling is left out, which can move the gradients at and beside Ta. In our tests it moved some heavy elements' by next to nothing, and Bi's in Bi₂Se₃ by over half.", "The gradients are those of the magnetic state, whose order, uneven filling of the orbitals or slight distortion can give a site a gradient or an asymmetry that the structure's symmetry forbids. Where it makes a site's atoms differ, the largest is given. An NQR line leaves out the hyperfine field of that order, which would split it.", "The remaining notes are on the crystal's structure and ground state.", "r²SCAN can give a metal moments that are too large, or that the real one lacks, and can choose the wrong order."], "caution": "Some of these results are doubtful; see the notes after them.", "structure": {"cell": {"a": 3.227, "c": 12.332}, "sites": [["Ti", "2g", 0, 0, 0.1322], ["Ti", "2g", 0, 0, 0.3788], ["Ta", "1c", 0.5, 0.5, 0], ["Zn", "1d", 0.5, 0.5, 0.5], ["Zn", "2h", 0.5, 0.5, 0.2548]], "relaxed_in": "r²SCAN", "starting_structure": "a calculated one from the Alexandria database"}, "values": {"sites": {"Ti1": {"Vzz_1e21_V_per_m2": 1.27, "asymmetry": 0.0, "isotope": "49Ti", "quadrupole_coupling_size_MHz": 7.57, "highest_NQR_line_MHz": 1.62}, "Ti2": {"Vzz_1e21_V_per_m2": 0.16, "asymmetry": 0.0, "isotope": "49Ti", "quadrupole_coupling_size_MHz": 0.939, "highest_NQR_line_MHz": 0.201}, "Ta": {"Vzz_1e21_V_per_m2": 15.5, "asymmetry": 0.0, "isotope": "181Ta", "quadrupole_coupling_size_MHz": 1187, "highest_NQR_line_MHz": 254}, "Zn1": {"Vzz_1e21_V_per_m2": 0.54, "asymmetry": 0.0, "Vzz_axis": "along c (towards a neighbouring Zn)", "isotope": "67Zn", "quadrupole_coupling_size_MHz": 1.59, "highest_NQR_line_MHz": 0.477}, "Zn2": {"Vzz_1e21_V_per_m2": -1.23, "asymmetry": 0.0, "Vzz_axis": "along c (towards a neighbouring Zn)", "isotope": "67Zn", "quadrupole_coupling_size_MHz": 3.64, "highest_NQR_line_MHz": 1.09}}}, "ground_state": {"method": "r²SCAN", "program": "dft", "energy_above_hull_meV_per_atom": 41, "magnetic_order": "antiferromagnetic"}, "notes_on_the_results": {"notes": ["At Ti1, Ti2 and Ta, a coarser mesh of k-points may change the gradient by up to a quarter, or by 0.04 × 10²¹ V/m² where it is small."]}, "run_times": {"this_property": ["r²SCAN single point with electric field gradients, 2 runs (16 atoms, spin-polarised): 30 s (400 k-points) and 45 s (800 k-points) on 16 vCPUs (AMD EPYC)."]}}